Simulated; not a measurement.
{"formula": "Ba2TaN3", "space_group": "Cmcm", "property": "phonon spectrum", "method": {"name": "harmonic phonons by finite displacements in r²SCAN", "program": "Our DFT code for the forces and phonopy 4.13 for the interpolation, with our own scripts for the force constants and sums", "known_error": "In our tests of r²SCAN, 11 of 136 crystals with a measured structure had an imaginary mode, and in 7 crystals whose lowest mode was at 20i to 73i cm⁻¹, VASP's lay within 9 cm⁻¹ of it."}, "notes": ["The force constants are from frozen waves at 6 distinct wavevectors, on a superlattice that is at least 12 Å across.", "The LO–TO splitting is from Born charges and ε∞ found by perturbation theory in our DFT code with r²SCAN.", "The optical frequencies at Γ are without the shift of the longitudinal modes.", "The zone's boundary is listed only where a wave doubles the cell.", "The dispersion's lines are in the reciprocal axes of the conventional cell, and run from Γ up to the wave that doubles the primitive cell. A point with * is interpolated, which is least sure for the lowest branches, and can make a real mode imaginary. At ζ = 0 the longitudinal modes have their shift for that direction.", "A negative frequency is an imaginary one.", "Wavevectors q are in the reciprocal axes of the conventional cell.", "The values leave out spin–orbit coupling.", "The remaining notes are on the crystal's structure and ground state.", "One of its competing phases is an azide, and r²SCAN makes azides too stable beside N₂. So an azide can seem stable though the real one would release energy by giving off N₂.", "The gap in r²SCAN is typically 20 to 30% too narrow, by our tests."], "caution": "Some of these results are doubtful; see the notes after them.", "values": {"has_imaginary_modes": true, "most_imaginary_frequency_cm-1": -82, "most_imaginary_at": "q = (1/2, 1/2, 0)", "highest_frequency_cm-1": 1003, "optical_frequencies_at_gamma_cm-1": [-48, 35, 74, 85, 86, 91, 95, 96, 110, 115, 122, 124, 128, 132, 140, 184, 185, 205, 260, 265, 312, 330, 333, 346, 362, 364, 372, 640, 645, 688, 774, 792, 992], "highest_longitudinal_frequency_at_gamma_cm-1": 1003, "frequencies_at_zone_boundary_cm-1": {"q = (1/2, 1/2, 0)": [-82, -12, 41, 53, 57, 65, 78, 82, 86, 87, 90, 106, 109, 118, 120, 126, 133, 133, 156, 206, 211, 230, 285, 292, 319, 330, 357, 387, 389, 399, 642, 697, 716, 774, 809, 999], "q = (1, 0, 0)": [-12, 32, 44, 46, 48, 52, 59, 70, 82, 96, 106, 114, 117, 118, 124, 127, 143, 143, 176, 179, 204, 210, 258, 280, 308, 338, 338, 359, 417, 424, 669, 673, 744, 773, 805, 994], "q = (1, 0, 1/2)": [44, 44, 63, 63, 75, 75, 87, 87, 91, 91, 109, 109, 121, 121, 129, 129, 174, 174, 180, 180, 226, 226, 269, 269, 330, 330, 352, 352, 416, 416, 694, 694, 698, 698, 945, 945], "q = (0, 0, 1/2)": [58, 58, 64, 64, 64, 64, 83, 83, 93, 93, 109, 109, 131, 131, 131, 131, 164, 164, 194, 194, 225, 225, 327, 327, 348, 348, 351, 351, 363, 363, 638, 638, 727, 727, 951, 951], "q = (1/2, 1/2, 1/2)": [61, 61, 73, 73, 74, 74, 77, 77, 84, 84, 92, 92, 125, 125, 136, 136, 184, 184, 193, 193, 227, 227, 262, 262, 329, 329, 385, 385, 396, 396, 664, 664, 710, 710, 945, 945]}, "dispersion_cm-1": {"(ζ, 0, 0)": {"ζ = 0": [-48, 0, 0, 0, 35, 74, 85, 86, 91, 95, 96, 110, 119, 124, 128, 132, 138, 140, 184, 185, 205, 260, 281, 312, 330, 333, 346, 364, 372, 373, 645, 688, 766, 774, 792, 992], "ζ = 1/2*": [-27, 12, 25, 40, 58, 65, 71, 75, 84, 93, 100, 100, 117, 124, 125, 133, 136, 148, 180, 182, 207, 242, 259, 295, 310, 336, 346, 361, 396, 406, 655, 683, 753, 774, 800, 993], "ζ = 1": [-12, 32, 44, 46, 48, 52, 59, 70, 82, 96, 106, 114, 117, 118, 124, 127, 143, 143, 176, 179, 204, 210, 258, 280, 308, 338, 338, 359, 417, 424, 669, 673, 744, 773, 805, 994]}, "(0, ζ, 0)": {"ζ = 0": [-48, 0, 0, 0, 35, 74, 85, 86, 91, 95, 96, 111, 115, 122, 128, 132, 140, 153, 184, 185, 205, 260, 265, 312, 330, 333, 361, 362, 372, 387, 640, 645, 774, 775, 792, 1003], "ζ = 1/2*": [-81, -24, 34, 39, 61, 70, 82, 84, 84, 90, 92, 108, 110, 118, 119, 128, 133, 139, 145, 206, 211, 229, 285, 292, 317, 330, 352, 388, 392, 402, 641, 691, 720, 774, 809, 999], "ζ = 1": [-12, 32, 44, 46, 48, 52, 59, 70, 82, 96, 106, 114, 117, 118, 124, 127, 143, 143, 176, 179, 204, 210, 258, 280, 308, 338, 338, 359, 417, 424, 669, 673, 744, 773, 805, 994]}, "(0, 0, ζ)": {"ζ = 0": [0, 0, 0, 35, 61, 74, 85, 86, 91, 96, 110, 115, 122, 124, 126, 128, 132, 140, 184, 185, 205, 265, 309, 312, 330, 333, 346, 362, 364, 372, 640, 645, 688, 792, 868, 992], "ζ = 1/4*": [30, 34, 51, 55, 73, 79, 85, 87, 90, 103, 109, 117, 118, 124, 130, 134, 141, 146, 178, 193, 200, 285, 293, 327, 333, 338, 351, 358, 364, 369, 638, 642, 699, 765, 902, 982], "ζ = 1/2": [58, 58, 64, 64, 64, 64, 83, 83, 93, 93, 109, 109, 131, 131, 131, 131, 164, 164, 194, 194, 225, 225, 327, 327, 348, 348, 351, 351, 363, 363, 638, 638, 727, 727, 951, 951]}}, "density_of_states": {"bin_width_cm-1": 100, "percent_of_modes": [28, 25, 12, 15, 2, 0, 6, 5, 2, 4, 0], "percent_imaginary": 1.1}, "mean_frequency_cm-1": null, "zero_point_energy_meV_per_atom": null, "vibrational_entropy_J_per_K_mol_atoms": null, "isochoric_heat_capacity_J_per_K_mol_atoms": null}, "structure": {"cell": {"a": 12.112, "b": 6.783, "c": 6.166}, "sites": [["Ba", "8g", 0.154, 0.2842, 0.25], ["Ta", "4c", 0, 0.8219, 0.25], ["N", "4a", 0, 0, 0], ["N", "8g", 0.1348, 0.672, 0.25]], "relaxed_in": "r²SCAN", "starting_structure": "a guess, made by putting other elements into another crystal's structure, and relaxing or resizing it with learned potentials"}, "ground_state": {"method": "r²SCAN", "program": "our DFT code", "energy_above_hull_meV_per_atom": 35, "magnetic_order": "none"}, "notes_on_the_results": {"notes": ["There are imaginary modes at 3 of the 6 wavevectors that were calculated. The lowest calculated mode is 82i cm⁻¹ at q = (1/2, 1/2, 0). It has 89% of its kinetic energy on N and 11% on Ba. N moves furthest. So the crystal would distort at 0 K, unless zero-point motion prevents it. Heat can make such a structure stable, which harmonic phonons can't show.", "The sums over the modes don't count as values, since they need every mode to be real. With every imaginary mode, which is 1.1% of all, taken as a real one of the same size, the sums over the zone give a mean frequency of 274 cm⁻¹, a zero-point energy of 51.0 meV per atom, and at 298 K an entropy of 30.7 and a heat capacity of 20.7 J/(K·mol of atoms). The lowest gap in the spectrum runs from 424 to 633 cm⁻¹.", "The remaining notes are on the crystal's structure and ground state.", "The crystal lies 35 meV per atom above another structure of this formula, one from the Materials Project in space group C2/c."]}, "run_times": {"this_property": ["Our DFT code, r²SCAN single point (12 atoms, 128 k-points): 25 s on 4 vCPUs (Intel Xeon).", "Our DFT code, r²SCAN single point, 54 runs: from 7 s (12 atoms, 128 k-points) to 57 s (24 atoms, 64 k-points) on 16 vCPUs, summing to 24 min.", "Our DFT code, r²SCAN DFPT permittivity and Born charges with their ground state (12 atoms, 72 k-points, further k-points of its own for the field's response): 68 s on 16 vCPUs (Intel Xeon).", "phonopy, phonon spectrum and thermal properties from given force constants (12 atoms): 6 s on 4 vCPUs (Intel Xeon).", "phonopy, phonon density of states from given force constants (12 atoms): 3 s on 4 vCPUs (Intel Xeon).", "phonopy, phonon dispersion from given force constants (12 atoms): 1 s on 4 vCPUs (Intel Xeon).", "Together these used 6.7 vCPU-hours."]}}